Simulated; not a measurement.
{"formula": "C18H14Cl2N2Zn", "space_group": "P-1", "property": "electric field gradients and quadrupole couplings", "method": {"name": "r²SCAN+rVV10", "program": "dft", "known_error": "In our tests on 74 crystals, 83 quadrupole couplings of various elements lay typically 10% from the measured ones, and within 25% four times in five, though small ones can be far off."}, "notes": ["The gradients are for atoms at rest. Vzz is the tensor's principal value of largest size. A coupling is the size of eQVzz/h, for the isotope's tabulated quadrupole moment Q (Stone, IAEA, INDC(NDS)-0833, 2021). A site's number counts its element's sites in the structure's order.", "Our tests had no ²H, and no ¹⁴N in a molecule. Where water or a CH₃, NH₃ or NH₄ group turns, a measured coupling is an average, and can be far smaller.", "The remaining notes are on the crystal's structure and ground state.", "In a crystal of molecules, the gap in r²SCAN+rVV10 was typically 35 to 45% narrower than by G₀W₀ in our tests."], "structure": {"cell": {"a": 8.508, "b": 9.359, "c": 10.799, "alpha": 79.79, "beta": 72.51, "gamma": 73.14}, "sites": [["N", "2i", 0.0002, 0.0502, 0.2405], ["N", "2i", 0.094, 0.6723, 0.5684], ["H", "2i", 0.0302, 0.2211, 0.5709], ["H", "2i", 0.0966, 0.6647, 0.9979], ["H", "2i", 0.1307, 0.5907, 0.2682], ["H", "2i", 0.1776, 0.6281, 0.7905], ["H", "2i", 0.1901, 0.2134, 0.8784], ["H", "2i", 0.2417, 0.8614, 0.6515], ["H", "2i", 0.3324, 0.0114, 0.1474], ["H", "2i", 0.3758, 1.0231, 0.7218], ["H", "2i", 0.3442, 0.3671, 0.3308], ["H", "2i", 0.409, 0.6491, 0.9247], ["H", "2i", 0.3989, 0.4164, 0.8541], ["H", "2i", 0.4396, 0.7836, 0.2936], ["H", "2i", 0.5227, 0.8218, -0.001], ["H", "2i", 0.4986, 0.2281, 0.4958], ["Zn", "2i", 0.0917, 0.1967, 0.2994], ["C", "2i", 0.0385, 0.8484, 0.1121], ["C", "2i", 0.0691, 0.6832, 0.4511], ["C", "2i", 0.1054, 0.9468, 0.1565], ["C", "2i", 0.1503, 0.7409, 0.0277], ["C", "2i", 0.1382, 0.1397, 0.8438], ["C", "2i", 0.1646, 0.9434, 0.7193], ["C", "2i", 0.1583, 0.577, 0.3617], ["C", "2i", 0.216, 0.5531, 0.6037], ["C", "2i", 0.2397, 0.0361, 0.759], ["C", "2i", 0.2504, 0.5425, 0.7251], ["C", "2i", 0.2814, 0.9366, 0.1136], ["C", "2i", 0.2764, 0.4537, 0.3962], ["C", "2i", 0.3218, 0.732, 0.9886], ["C", "2i", 0.3094, 0.4391, 0.5186], ["C", "2i", 0.3736, 0.4239, 0.7602], ["C", "2i", 0.3869, 0.8311, 0.0313], ["C", "2i", 0.4323, 0.3169, 0.5591], ["C", "2i", 0.4647, 0.31, 0.6772], ["Cl", "2i", 0.1836, 0.3461, 0.1214], ["Cl", "2i", 0.2898, 0.0657, 0.4026]], "relaxed_in": "r²SCAN+rVV10", "starting_structure": "a measured one from the Crystallography Open Database"}, "values": {"sites": {"N1": {"Vzz_1e21_V_per_m2": -5.44, "asymmetry": 0.13, "isotope": "14N", "quadrupole_coupling_size_MHz": 2.69, "highest_NQR_line_MHz": 2.1}, "N2": {"Vzz_1e21_V_per_m2": -5.32, "asymmetry": 0.14, "isotope": "14N", "quadrupole_coupling_size_MHz": 2.63, "highest_NQR_line_MHz": 2.06}, "H1": {"Vzz_1e21_V_per_m2": 2.71, "asymmetry": 0.07, "isotope": "2H", "quadrupole_coupling_size_MHz": 0.188, "highest_NQR_line_MHz": 0.144}, "H2": {"Vzz_1e21_V_per_m2": 2.79, "asymmetry": 0.08, "isotope": "2H", "quadrupole_coupling_size_MHz": 0.193, "highest_NQR_line_MHz": 0.148}, "H3": {"Vzz_1e21_V_per_m2": 2.85, "asymmetry": 0.06, "isotope": "2H", "quadrupole_coupling_size_MHz": 0.197, "highest_NQR_line_MHz": 0.15}, "H4": {"Vzz_1e21_V_per_m2": 2.88, "asymmetry": 0.09, "isotope": "2H", "quadrupole_coupling_size_MHz": 0.199, "highest_NQR_line_MHz": 0.154}, "H5": {"Vzz_1e21_V_per_m2": 2.77, "asymmetry": 0.05, "isotope": "2H", "quadrupole_coupling_size_MHz": 0.192, "highest_NQR_line_MHz": 0.146}, "H6": {"Vzz_1e21_V_per_m2": 2.81, "asymmetry": 0.09, "isotope": "2H", "quadrupole_coupling_size_MHz": 0.194, "highest_NQR_line_MHz": 0.15}, "H7": {"Vzz_1e21_V_per_m2": 2.83, "asymmetry": 0.09, "isotope": "2H", "quadrupole_coupling_size_MHz": 0.195, "highest_NQR_line_MHz": 0.151}, "H8": {"Vzz_1e21_V_per_m2": 2.78, "asymmetry": 0.07, "isotope": "2H", "quadrupole_coupling_size_MHz": 0.192, "highest_NQR_line_MHz": 0.147}, "H9": {"Vzz_1e21_V_per_m2": 2.8, "asymmetry": 0.03, "isotope": "2H", "quadrupole_coupling_size_MHz": 0.193, "highest_NQR_line_MHz": 0.147}, "H10": {"Vzz_1e21_V_per_m2": 2.87, "asymmetry": 0.05, "isotope": "2H", "quadrupole_coupling_size_MHz": 0.199, "highest_NQR_line_MHz": 0.152}, "H11": {"Vzz_1e21_V_per_m2": 2.84, "asymmetry": 0.06, "isotope": "2H", "quadrupole_coupling_size_MHz": 0.196, "highest_NQR_line_MHz": 0.15}, "H12": {"Vzz_1e21_V_per_m2": 2.84, "asymmetry": 0.04, "isotope": "2H", "quadrupole_coupling_size_MHz": 0.196, "highest_NQR_line_MHz": 0.149}, "H13": {"Vzz_1e21_V_per_m2": 2.78, "asymmetry": 0.04, "isotope": "2H", "quadrupole_coupling_size_MHz": 0.192, "highest_NQR_line_MHz": 0.146}, "H14": {"Vzz_1e21_V_per_m2": 2.87, "asymmetry": 0.06, "isotope": "2H", "quadrupole_coupling_size_MHz": 0.198, "highest_NQR_line_MHz": 0.151}, "Zn": {"Vzz_1e21_V_per_m2": 1.12, "asymmetry": 0.76, "isotope": "67Zn", "quadrupole_coupling_size_MHz": 3.3, "highest_NQR_line_MHz": 0.908}, "C1": {"Vzz_1e21_V_per_m2": 2.77, "asymmetry": 0.17}, "C2": {"Vzz_1e21_V_per_m2": 3.56, "asymmetry": 0.71}, "C3": {"Vzz_1e21_V_per_m2": -2.58, "asymmetry": 0.7}, "C4": {"Vzz_1e21_V_per_m2": 3.09, "asymmetry": 0.28}, "C5": {"Vzz_1e21_V_per_m2": 4.1, "asymmetry": 0.16}, "C6": {"Vzz_1e21_V_per_m2": 3.41, "asymmetry": 0.65}, "C7": {"Vzz_1e21_V_per_m2": 2.93, "asymmetry": 0.21}, "C8": {"Vzz_1e21_V_per_m2": -2.6, "asymmetry": 0.76}, "C9": {"Vzz_1e21_V_per_m2": 3.0, "asymmetry": 0.23}, "C10": {"Vzz_1e21_V_per_m2": 2.62, "asymmetry": 0.35}, "C11": {"Vzz_1e21_V_per_m2": 2.73, "asymmetry": 0.34}, "C12": {"Vzz_1e21_V_per_m2": 4.22, "asymmetry": 0.15}, "C13": {"Vzz_1e21_V_per_m2": 3.08, "asymmetry": 0.15}, "C14": {"Vzz_1e21_V_per_m2": 2.77, "asymmetry": 0.2}, "C15": {"Vzz_1e21_V_per_m2": 3.35, "asymmetry": 0.06}, "C16": {"Vzz_1e21_V_per_m2": 3.47, "asymmetry": 0.11}, "C17": {"Vzz_1e21_V_per_m2": 3.06, "asymmetry": 0.31}, "C18": {"Vzz_1e21_V_per_m2": 3.18, "asymmetry": 0.15}, "Cl1": {"Vzz_1e21_V_per_m2": 11.1, "asymmetry": 0.05, "Vzz_axis": "towards a neighbouring Zn", "isotope": "35Cl", "quadrupole_coupling_size_MHz": 22.0, "highest_NQR_line_MHz": 11.0}, "Cl2": {"Vzz_1e21_V_per_m2": 10.9, "asymmetry": 0.12, "Vzz_axis": "towards a neighbouring Zn", "isotope": "35Cl", "quadrupole_coupling_size_MHz": 21.5, "highest_NQR_line_MHz": 10.8}}}, "ground_state": {"method": "r²SCAN+rVV10", "program": "dft", "energy_above_hull_meV_per_atom": 175, "magnetic_order": "none"}, "notes_on_the_results": {"notes": ["By Löwdin's projections, Cl1's p orbital along the axis of Vzz holds 1.81 electrons, and the two across it 1.95 each on average; Cl2's p orbital along the axis of Vzz holds 1.81 electrons, and the two across it 1.95 each on average. These counts move charge from anions to cations, so they compare only between sites with like neighbours, and to about 0.03 electron. In our tests an imbalance of under 0.2 electron followed the gradient poorly.", "The remaining notes are on the crystal's structure and ground state.", "Its volume ends 7% smaller than in the measured structure from which it began. The calculation leaves out thermal and zero-point expansion."]}, "run_times": {"this_property": ["r²SCAN+rVV10 single point with electric field gradients (74 atoms, 60 k-points): 51 s on 16 vCPUs (Intel Xeon).", "r²SCAN+rVV10 single point (74 atoms, 60 k-points): 81 s on 16 vCPUs (Intel Xeon).", "Together these used 35 vCPU-minutes."]}}